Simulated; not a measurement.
{"formula": "K2CuInCl6", "space_group": "Fm-3m", "property": "spin–orbit splittings at the band edges", "method": {"name": "r²SCAN with spin–orbit coupling", "program": "dft", "known_error": "In our tests on 11 semiconductors with no atom heavier than tellurium, r²SCAN's split-off energies were typically 5% under the measured ones (in Carrier and Wei, arXiv:cond-mat/0403409), while its gaps are usually too narrow, and its spin splittings have had only one test against measurement (Sakano et al., arXiv:1205.3005)."}, "notes": ["The bands, and so the gap, were made self-consistent with spin–orbit coupling, with no atom moved.", "The crystal has an inversion, which with time reversal keeps every level twofold, so no band's spins are split.", "The remaining notes are on the crystal's structure and ground state.", "r²SCAN binds monovalent Cu in halides too weakly against divalent Cu and the metal, by 0.3 to 0.5 eV for each Cu atom in our tests against measurement. So it makes the real CuCl, CuBr and CuI unstable, and halides with less Cu too stable.", "r²SCAN+rVV10 puts Cu's and Ag's filled d levels too high, so such a compound's gap is typically 1 to 2 eV too narrow, and can close."], "values": {"r²SCAN_gap_without_the_coupling_eV": 0.13, "r²SCAN_gap_with_the_coupling_eV": 0.12, "valence_top_at": "Γ", "conduction_bottom_at": "Γ", "valence_spin_splitting_meV": 0, "valence_spin_splitting_coefficient_α_eV_Å": 0, "conduction_spin_splitting_meV": 0, "conduction_spin_splitting_coefficient_α_eV_Å": 0}, "structure": {"cell": {"a": 9.966}, "sites": [["K", "8c", 0.25, 0.25, 0.25], ["Cu", "4a", 0, 0, 0], ["In", "4b", 0.5, 0.5, 0.5], ["Cl", "24e", 0.2467, 0, 0]], "relaxed_in": "r²SCAN+rVV10", "starting_structure": "a calculated one from the Open Quantum Materials Database"}, "ground_state": {"method": "r²SCAN+rVV10", "program": "dft", "energy_above_hull_meV_per_atom": 36, "magnetic_order": "none"}, "notes_on_the_results": {"notes": ["Without the coupling, neither edge is a threefold level that lies clear of the other bands, so no split-off energy is given."]}, "run_times": {"this_property": ["r²SCAN single point, 2 runs (10 atoms): 5 s (4×4×4 k-mesh) and 6 s (6×6×6 k-mesh) on 4 vCPUs.", "r²SCAN single point with band energies, 2 runs (10 atoms, 5×5×5 k-mesh): 7 s (bands at 2 k-points) and 9 s (bands at 29 k-points) on 4 vCPUs (Intel Xeon).", "r²SCAN+SOC single point with band energies (10 atoms, 4×4×4 k-mesh, with a search for the band edges over many further k-points): 17 s on 16 vCPUs (Intel Xeon).", "Together these used 6.3 vCPU-minutes."]}}